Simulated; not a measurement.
{"formula": "ScPd3Sn", "space_group": "Cmcm", "property": "optical response and colour of a metal", "method": {"name": "r²SCAN", "program": "dft", "known_error": "In our tests on 21 metals, its reflectance near 633 nm missed the measured one by 4 percentage points in the median, but by 19 to 28 in copper, TiN and AuAl₂, and in an earlier test by 38 in VN."}, "notes": ["The spectrum is that of independent particles, without local fields or spin–orbit coupling. The free electrons' damping isn't calculated, but taken as 0.1 eV. The transitions between bands are smeared by 0.1 eV, and their lifetimes, which would smooth peaks and dips, are left out.", "A reflectance is a flat surface's at normal incidence, and the colour is that of its mirror reflection in daylight. They and ε are means over polarisations. The film is free-standing and has that mean ε, and the sunlight is AM1.5G. The sphere is far smaller than the wavelength, and a value for a range is a mean over photon energy. The dip is the lowest clear local minimum from 390 to 750 nm, and its place is only rough.", "The lowest plasmon is taken as the first energy at which ε₁ rises through zero with an ε₂ under 2, or under 5 if that zero is sharp. The strongest peak of energy loss can lie far higher. Over 8 eV ε₁ often grazes zero, so the plasmon can be many eV wide, and another zero could have counted. Its energy hasn't been tested against measurement."], "structure": {"cell": {"a": 4.768, "b": 14.917, "c": 4.755}, "sites": [["Sc", "4c", 0, 0.1438, 0.25], ["Pd", "4c", 0, 0.5529, 0.25], ["Pd", "4c", 0, 0.7481, 0.25], ["Pd", "4c", 0, 0.9463, 0.25], ["Sn", "4c", 0, 0.3583, 0.25]], "relaxed_in": "r²SCAN", "starting_structure": "a calculated one from the Alexandria database"}, "values": {"unscreened_plasma_energy_of_free_electrons_eV": 4.72, "least_unscreened_plasma_energy_over_polarisations_eV": 3.21, "polarisation_of_plasmon_and_onset": "along c", "lowest_plasmon_eV": 12.0, "interband_onset_eV": null, "reflectance_percent": {"450 nm": 43, "550 nm": 45, "633 nm": 48, "650 nm": 49}, "permittivity_at_633_nm": {"ε1": 1.7, "ε2": 14}, "dip_in_reflectance": {"wavelength_nm": 400, "reflectance_percent": 40}, "interband_ε2": {"0.5 eV": 41, "0.75 eV": 22, "1 eV": 25, "1.25 eV": 19, "1.5 eV": 13, "2 eV": 14, "3 eV": 11, "5 eV": 8.6}, "colour_CIELAB": {"L*": 73, "a*": 2, "b*": 3, "C*": 3}, "sunlight_absorbed_by_an_opaque_piece_percent": 45, "daylight_through_a_10_nm_film_percent": 32, "width_of_hyperbolic_range_eV": 0.0, "absorption_of_a_small_sphere_in_water_um2_per_um3": {"400 to 700 nm": 18, "700 to 1350 nm": 6.8}, "mean_interband_ε2_from_800_to_2500_nm": 22}, "ground_state": {"method": "r²SCAN", "program": "dft", "energy_above_hull_meV_per_atom": 4, "magnetic_order": "none"}, "notes_on_the_results": {"notes": ["The free electrons' plasma energy is 4.72 eV (5.2 along a, 3.2 along b and 5.4 along c). The plasmon is given for light polarised along c, where the crystal conducts best. That polarisation's ε₁ first rises through zero at 2.09 eV, but with an ε₂ of 10 that is too damped to count as a plasmon. The lowest zero that is sharp, or has little loss, is the plasmon at 12.00 eV.", "Up to 8 eV, the mean ε₂ of the transitions between bands has a local peak of 16 at 3.6 eV. For light polarised along c, the ε₂ of the transitions between bands is already over 1 at 0.3 eV, the lowest energy that is looked at, so no onset is given. A clear window, in which it stays under 1 just above the plasmon, is looked for only where the plasmon lies under 5 eV.", "At 633 nm, by axis, ε is −1.7 + 12i along a, 8.1 + 21i along b and −1.3 + 10i along c. Depending on the polarisation, it reflects 48% along a, 50% along b and 45% along c, a contrast of 5 points.", "The absorption of a small sphere of it in water has no strong, clear peak between 0.5 and 5 eV, but rises to 59 μm² per μm³ by 5 eV. The sphere's plasmon needs ε₁ near −3.5 and a small ε₂.", "From 0.83 eV to 2.30 eV, ε₁ is negative for one polarisation and positive for another, and that is the widest of several such stretches. But to count as hyperbolic it has to be larger in size than ε₂ in both, and no such range is 0.05 eV wide. Within that stretch it comes nearest at 1.46 eV, where ε is −11 + 16i along a, 9.2 + 11i along b and −13 + 16i along c."]}, "run_times": {"this_property": ["r²SCAN single point with independent-particle optics (10 atoms, 324 k-points, 91 empty bands, k·p interpolation between the k-points): 29 min on 4 vCPUs (Intel Xeon 6975P-C)."]}}